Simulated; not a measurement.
{"formula": "TlAuZrSe3", "space_group": "P2_1/m", "property": "relaxed structure and formation energy", "method": {"name": "r²SCAN+rVV10", "program": "our DFT code"}, "notes": ["The values with spin–orbit coupling rest on a further run, with no atom moved. All the others leave it out. In our tests on six compounds, our DFT code and VASP differed by 0.01 eV per atom on average in the coupling's effect on the formation energy.", "The hull is built from a list of measured and predicted phases of these elements, in the same method. Most of those were relaxed by a learned potential and then loosely by DFT, which in a few left the potential's cell as it was.", "In our tests the cohesive energies of 22 transition metals missed by 0.4 eV per atom on average, and a compound carries its elements' errors in proportion.", "Without spin–orbit coupling, which lowers free atoms of Tl, Pb, Bi and Po, the cohesive energy is too high.", "A label such as Se1 counts that element's sites, in the structure's order.", "The formation energy is relative to hcp Tl, fcc Au, ω-Zr (lower in r²SCAN+rVV10 than its usual form) and trigonal Se.", "Our list of phases has no other structure of this formula, so none was compared.", "Without spin–orbit coupling, a narrow gap in r²SCAN+rVV10 of a compound of Sb, Te, Hg or Tl can be too wide as well as too narrow."], "structure": {"cell": {"a": 8.151, "b": 3.894, "c": 10.046, "beta": 110.35}, "sites": [["Tl", "2e", 0.2365, 0.25, 0.2052], ["Au", "2e", 0.436, 0.25, 0.8879], ["Zr", "2e", 0.8027, 0.25, 0.3347], ["Se", "2e", 0.4117, 0.25, 0.6292], ["Se", "2e", 0.778, 0.25, 0.0646], ["Se", "2e", 0.9488, 0.25, 0.6285]], "relaxed_in": "r²SCAN+rVV10", "before_relaxation": {"source": "a calculated one from the Alexandria database", "space_group": "P2_1/m", "cell": {"a": 8.331, "b": 3.938, "c": 10.241, "beta": 110.95}, "sites": [["Tl", "2e", 0.2398, 0.25, 0.2096], ["Au", "2e", 0.4295, 0.25, 0.888], ["Zr", "2e", 0.805, 0.25, 0.3325], ["Se", "2e", 0.4058, 0.25, 0.6315], ["Se", "2e", 0.7757, 0.25, 0.064], ["Se", "2e", 0.9487, 0.25, 0.6262]]}}, "values": {"formation_energy_eV_per_atom": -0.91, "energy_above_hull_meV_per_atom": 34, "cohesive_energy_eV_per_atom": 4.29, "band_gap_eV": 0.75, "gap_is_direct": false, "least_direct_gap_eV": 0.83, "density_g_per_cm3": 8.1, "volume_Å3_per_atom": 24.91, "magnetic_order": "none", "formation_energy_with_spin_orbit_eV_per_atom": -0.883, "band_gap_with_spin_orbit_eV": 0.69, "least_direct_gap_with_spin_orbit_eV": 0.8, "dimensions_of_bonding": 3, "is_polar": false, "nearest_neighbours_Å": {"Au–Se": 2.54, "Zr–Se": 2.65, "Tl–Se": 3.26}, "neighbours": {"Tl": "7 Se at 3.26 to 3.51 Å and 2 Au at 3.68 Å [1 more Se at 3.99 Å]", "Au": "4 Se (1 at 2.54, 1 at 2.74 and 2 at 2.76 Å), 2 Au at 2.88 Å, 2 Zr at 3.09 Å and 2 Tl at 3.68 Å [AuSe₄ tetrahedron, angles 90 to 117°]", "Zr": "6 Se at 2.65 to 2.77 Å and 2 Au at 3.09 Å [ZrSe₆ octahedron, angles 80 to 108°]", "Se1": "1 Au at 2.54 Å, 2 Zr at 2.72 Å and 2 Tl at 3.39 Å", "Se2": "1 Zr at 2.65 Å, 3 Au (1 at 2.74 and 2 at 2.76 Å) and 3 Tl (2 at 3.31 and 1 at 3.51 Å)", "Se3": "3 Zr (2 at 2.74 and 1 at 2.77 Å) and 2 Tl at 3.26 Å"}, "shortest_distances_of_other_pairs_Å": {"Tl–Tl": 3.89, "Zr–Zr": 3.89}, "lowest_mixture_of_other_formulas": [{"formula": "ZrSe2", "space_group": "P-3m1", "share_of_atoms": 0.333, "formation_energy_eV_per_atom": -1.57, "structure_is_from": "the Materials Project"}, {"formula": "TlAu3Se2", "space_group": "C2/m", "share_of_atoms": 0.333, "formation_energy_eV_per_atom": -0.213, "structure_is_from": "our own calculations"}, {"formula": "Tl2ZrSe3", "space_group": "P2_1/m", "share_of_atoms": 0.333, "formation_energy_eV_per_atom": -1.051, "structure_is_by_analogy": true}], "energy_above_that_mixture_meV_per_atom": 34}, "notes_on_the_results": {"notes": ["DFT reaches this structure both by itself and after a learned potential has taken the relaxation's first steps. No distortion of lower symmetry was looked for, except any that an order of spins or orbitals brings, so the crystal may be unstable against one.", "Through its 7 Se, Tl shares faces with 2 Tl and 1 Zr, edges with 2 Tl, 3 Au and 1 Zr, and corners with 5 Au and 8 Zr. Through its 4 Se, Au shares edges with 3 Tl, 2 Au and 2 Zr, and corners with 5 Tl, 2 Au (Au–Se–Au 90°) and 1 Zr. Through its 6 Se, Zr shares a face with 1 Tl, edges with 1 Tl, 2 Au and 4 Zr, and corners with 8 Tl and 1 Au.", "No moments survive from a start with parallel spins.", "The band gap is indirect, from Γ to a point near k = (0.07, 0, 0.3). At their nearest, the two edges' k-points lie 0.23 Å⁻¹ apart. The least direct gap lies at a point near k = (0.02, 0, 0.25). Here k is in the reciprocal axes of the conventional cell."], "on_the_method": {"known_error": "On compounds with a large volume per atom in our tests, it missed measured formation enthalpies by 0.06 eV per atom and volumes by 1.7% on average. Its competing phases and elements may have used any of our builds. Put on one zero, their energies agreed within 0.13 meV per atom in nine of ten, but about one magnetic run in fifty ended in another state."}}, "run_times": {"relaxation_and_ground_state": ["The learned potential PET-MAD, first guess at the structure, which DFT may not use (12 atoms): 11 s on 4 vCPUs (Intel Xeon).", "Our DFT code, r²SCAN+rVV10 single point, 3 runs (12 atoms): from 19 s (48 k-points) to 34 s (36 k-points, spin-polarised) on 4 vCPUs (Intel Xeon), summing to 87 s.", "Our DFT code, r²SCAN+rVV10 single point, 2 runs (12 atoms, 144 k-points): 11 to 14 s each on 16 vCPUs (Intel Xeon).", "Our DFT code, r²SCAN+rVV10 relaxation, 4 runs (12 atoms): from 10 s (36 k-points, 5 steps) to 22 s (140 k-points, 2 steps) on 16 vCPUs, summing to 54 s.", "Our DFT code, r²SCAN+rVV10 single point with band energies, 2 runs (12 atoms, 72 k-points): 13 s (bands at 41 k-points) and 29 s (bands at 141 k-points) on 16 vCPUs (Intel Xeon).", "Our DFT code, r²SCAN+rVV10 single point with band energies (12 atoms, 72 k-points, bands at 10 k-points): 23 s on 4 vCPUs (Intel Xeon).", "Our DFT code, r²SCAN+rVV10+SOC single point with band energies (12 atoms, 48 k-points, bands at 15 k-points): 27 s on 16 vCPUs (Intel Xeon).", "Together these used 48 vCPU-minutes."]}}